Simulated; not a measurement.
{"series": "Ions by the loss of Me from SiMeₙ(CF3), in the gas", "what_changes": "the number of Me ligands, n", "about": "These values are gathered from the members' own records, and the series may have further members that aren't given here. A pair of members is compared in the methods that have both. The methods disagree on it if two put it in opposite orders, each by more than any stated margin, and it's otherwise too close to tell if one is within that margin. Signs are counted likewise. A percentage is null where the mean size is within the margin. Agreement between methods doesn't show that they're right.", "quantities": [{"quantity": "the threshold at 0 K of dissociative attachment, with the electron on what is lost, in eV", "methods_and_checks": ["A threshold is the least energy that an electron has to bring for the parts at rest, with no barrier or resonance calculated, and a negative one means that the step gives out energy. Single points in PySCF, in a triple-zeta basis with diffuse functions (quadruple zeta for CCSD(T)), on ωB97X-D3(BJ) structures, with a shared spin–orbit shift and, unless the value is vertical, zero-point energy. A member may never have been made. Each ion has the lowest form that any start reached. Other isomers weren't searched for, and may lie lower. Thresholds of attachment aren't checked against measurements."], "members": [{"member": "e⁻ + SiMe(CF3) → Si(CF3) + CH3⁻", "ωB97M-V": 3.31, "PBE0-D3(BJ)": 3.26, "r²SCAN-D4": 3.18, "B2GP-PLYP-D3(BJ)": 3.24, "CCSD(T)": 3.21}, {"member": "e⁻ + SiMe2(CF3) → SiMe(CF3) + CH3⁻", "ωB97M-V": 2.54, "PBE0-D3(BJ)": 2.94, "r²SCAN-D4": 2.97, "B2GP-PLYP-D3(BJ)": 2.76, "CCSD(T)": 2.61}, {"member": "e⁻ + SiMe3(CF3) → SiMe2(CF3) + CH3⁻", "ωB97M-V": 4.04, "PBE0-D3(BJ)": 3.93, "r²SCAN-D4": 3.82, "B2GP-PLYP-D3(BJ)": 3.97, "CCSD(T)": 3.96}], "agreement": {"margin": 0.05, "all methods": {"on_each_member's_sign": {"agree": 3, "disagree": 0}, "on_each_pair's_order": {"agree": 3, "disagree": 0}}, "PBE0-D3(BJ) against ωB97M-V": {"on_each_member's_sign": {"agree": 3, "disagree": 0}, "on_each_pair's_order": {"agree": 3, "disagree": 0}, "mean_difference": 0.08, "mean_absolute_difference_as_percent_of_the_mean_size": 5.7, "mean_absolute_difference_in_changes_between_members_as_percent_of_their_mean_size": 34.0}, "r²SCAN-D4 against ωB97M-V": {"on_each_member's_sign": {"agree": 3, "disagree": 0}, "on_each_pair's_order": {"agree": 3, "disagree": 0}, "mean_difference": 0.0267, "mean_absolute_difference_as_percent_of_the_mean_size": 7.9, "mean_absolute_difference_in_changes_between_members_as_percent_of_their_mean_size": 43.3}, "B2GP-PLYP-D3(BJ) against ωB97M-V": {"on_each_member's_sign": {"agree": 3, "disagree": 0}, "on_each_pair's_order": {"agree": 3, "disagree": 0}, "mean_difference": 0.0267, "mean_absolute_difference_as_percent_of_the_mean_size": 3.6, "mean_absolute_difference_in_changes_between_members_as_percent_of_their_mean_size": 19.3}, "CCSD(T) against ωB97M-V": {"on_each_member's_sign": {"agree": 3, "disagree": 0}, "on_each_pair's_order": {"agree": 3, "disagree": 0}, "mean_difference": -0.0367, "mean_absolute_difference_as_percent_of_the_mean_size": 2.5, "mean_absolute_difference_in_changes_between_members_as_percent_of_their_mean_size": 11.3}}}, {"quantity": "the threshold at 0 K of dissociative ionisation, in eV", "methods_and_checks": ["A threshold is the least energy that an electron has to bring for the parts at rest, with no barrier or resonance calculated, and a negative one means that the step gives out energy. Single points in PySCF, in a triple-zeta basis with diffuse functions (quadruple zeta for CCSD(T)), on ωB97X-D3(BJ) structures, with a shared spin–orbit shift and, unless the value is vertical, zero-point energy. A member may never have been made. Each ion has the lowest form that any start reached. Other isomers weren't searched for, and may lie lower. The check that follows covers only the members that are marked as within it. On 16 measured thresholds of dissociative ionisation (of halomethanes, three hydrides and three carbonyls), ωB97M-V is off by a mean of 0.25 eV (2.1%), which passes the limit of 3% that was set beforehand, as do its trends."], "members": [{"member": "e⁻ + SiMe(CF3) → Si(CF3)⁺ (rearranged) + CH3 + 2 e⁻", "note": "Si(CF3)⁺ has 1 stretched or broken C–F bond (2.72 Å) and 1 new Si–F contact at a bonding distance (1.57 Å). So this value isn't comparable with an intact ion's.", "ωB97M-V": 9.73, "PBE0-D3(BJ)": 9.97, "r²SCAN-D4": 9.81, "B2GP-PLYP-D3(BJ)": 9.74, "CCSD(T)": 9.84}, {"member": "e⁻ + SiMe2(CF3) → SiMe(CF3)⁺ + CH3 + 2 e⁻", "ωB97M-V": 11.48, "PBE0-D3(BJ)": 11.52, "r²SCAN-D4": 11.41, "B2GP-PLYP-D3(BJ)": 11.51, "CCSD(T)": 11.67}, {"member": "e⁻ + SiMe3(CF3) → SiMe2(CF3)⁺ + CH3 + 2 e⁻", "ωB97M-V": 11.21, "PBE0-D3(BJ)": 11.13, "r²SCAN-D4": 11.02, "B2GP-PLYP-D3(BJ)": 11.16, "CCSD(T)": 11.33}], "agreement": {"margin": 0.05, "all methods": {"on_each_member's_sign": {"agree": 3, "disagree": 0}, "on_each_pair's_order": {"agree": 3, "disagree": 0}}, "PBE0-D3(BJ) against ωB97M-V": {"on_each_member's_sign": {"agree": 3, "disagree": 0}, "on_each_pair's_order": {"agree": 3, "disagree": 0}, "mean_difference": 0.0667, "mean_absolute_difference_as_percent_of_the_mean_size": 1.1, "mean_absolute_difference_in_changes_between_members_as_percent_of_their_mean_size": 18.3}, "r²SCAN-D4 against ωB97M-V": {"on_each_member's_sign": {"agree": 3, "disagree": 0}, "on_each_pair's_order": {"agree": 3, "disagree": 0}, "mean_difference": -0.06, "mean_absolute_difference_as_percent_of_the_mean_size": 1.0, "mean_absolute_difference_in_changes_between_members_as_percent_of_their_mean_size": 15.4}, "B2GP-PLYP-D3(BJ) against ωB97M-V": {"on_each_member's_sign": {"agree": 3, "disagree": 0}, "on_each_pair's_order": {"agree": 3, "disagree": 0}, "mean_difference": -0.00333, "mean_absolute_difference_as_percent_of_the_mean_size": 0.3, "mean_absolute_difference_in_changes_between_members_as_percent_of_their_mean_size": 4.6}, "CCSD(T) against ωB97M-V": {"on_each_member's_sign": {"agree": 3, "disagree": 0}, "on_each_pair's_order": {"agree": 3, "disagree": 0}, "mean_difference": 0.14, "mean_absolute_difference_as_percent_of_the_mean_size": 1.3, "mean_absolute_difference_in_changes_between_members_as_percent_of_their_mean_size": 4.6}}}, {"quantity": "the threshold at 0 K of dissociative attachment, with the electron on what remains, in eV", "methods_and_checks": ["A threshold is the least energy that an electron has to bring for the parts at rest, with no barrier or resonance calculated, and a negative one means that the step gives out energy. Single points in PySCF, in a triple-zeta basis with diffuse functions (quadruple zeta for CCSD(T)), on ωB97X-D3(BJ) structures, with a shared spin–orbit shift and, unless the value is vertical, zero-point energy. A member may never have been made. Each ion has the lowest form that any start reached. Other isomers weren't searched for, and may lie lower. Thresholds of attachment aren't checked against measurements."], "members": [{"member": "e⁻ + SiMe(CF3) → Si(CF3)⁻ + CH3", "ωB97M-V": 1.6, "PBE0-D3(BJ)": 1.24, "r²SCAN-D4": 0.99, "B2GP-PLYP-D3(BJ)": 1.37, "CCSD(T)": 1.37}, {"member": "e⁻ + SiMe2(CF3) → SiMe(CF3)⁻ + CH3", "ωB97M-V": 1.34, "PBE0-D3(BJ)": 1.4, "r²SCAN-D4": 1.25, "B2GP-PLYP-D3(BJ)": 1.36, "CCSD(T)": 1.29}, {"member": "e⁻ + SiMe3(CF3) → SiMe2(CF3)⁻ + CH3", "ωB97M-V": 2.28, "PBE0-D3(BJ)": 2.3, "r²SCAN-D4": 2.15, "B2GP-PLYP-D3(BJ)": 2.28, "CCSD(T)": 2.22}], "agreement": {"margin": 0.05, "all methods": {"on_each_member's_sign": {"agree": 3, "disagree": 0}, "on_each_pair's_order": {"agree": 2, "disagree": 1}}, "PBE0-D3(BJ) against ωB97M-V": {"on_each_member's_sign": {"agree": 3, "disagree": 0}, "on_each_pair's_order": {"agree": 2, "disagree": 1}, "mean_difference": -0.0933, "mean_absolute_difference_as_percent_of_the_mean_size": 8.4, "mean_absolute_difference_in_changes_between_members_as_percent_of_their_mean_size": 44.7}, "r²SCAN-D4 against ωB97M-V": {"on_each_member's_sign": {"agree": 3, "disagree": 0}, "on_each_pair's_order": {"agree": 2, "disagree": 1}, "mean_difference": -0.277, "mean_absolute_difference_as_percent_of_the_mean_size": 15.9, "mean_absolute_difference_in_changes_between_members_as_percent_of_their_mean_size": 55.3}, "B2GP-PLYP-D3(BJ) against ωB97M-V": {"on_each_member's_sign": {"agree": 3, "disagree": 0}, "on_each_pair's_order": {"agree": 2, "disagree": 0, "too_close_to_tell": 1}, "mean_difference": -0.07, "mean_absolute_difference_as_percent_of_the_mean_size": 4.8, "mean_absolute_difference_in_changes_between_members_as_percent_of_their_mean_size": 26.6}, "CCSD(T) against ωB97M-V": {"on_each_member's_sign": {"agree": 3, "disagree": 0}, "on_each_pair's_order": {"agree": 3, "disagree": 0}, "mean_difference": -0.113, "mean_absolute_difference_as_percent_of_the_mean_size": 6.5, "mean_absolute_difference_in_changes_between_members_as_percent_of_their_mean_size": 19.1}}}]}